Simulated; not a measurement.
{"material": "amorphous SiO₂/largely crystalline HfO₂ with an oxide layer of 50% Ge and 50% In", "family": "dipole layers between amorphous silica and largely crystalline hafnia", "design": {"dopant": "In", "codopant": "Ge", "share": 50}, "added_cations_1e14_per_cm2": {"Ge": 3.63, "In": 3.63}, "method": "Learned potentials made this structure. NEP89 quenched the two films, and PET-MAD relaxed them, and then, with every mass set to 25 u, melted the middle of the stack at 5000 K, held it at 3200 K for 4.5 ps, cooled it to 1400 K in 9 ps and then to 100 K, and relaxed it. r²SCAN at 500 eV (PAW, Γ point, dipole correction) then relaxed it for up to 12 steps, towards 0.12 eV/Å. Atoms tagged 0 stayed where the potentials put them, and those tagged 2 moved as one body. The undoped stacks' and crystalline oxides' values were calculated beforehand in the DFT code, with the same PAW files. A threshold shift is the vacuum step of a blank, which is the same stack with a layer of HfO₂, less this stack's.", "check_against_measurements": "This method missed its check: for six elements, differences between mean shifts were 0.32 V off, where 0.25 was allowed and predicting no change gives 0.44. That supports a large change's direction, and not its size. The other quantities are unchecked. No measured shift was compared for Ge. No measured shift was compared for In.", "limits": "There is no silicon channel, gate metal or fixed charge, and the layer was put at the interface by hand. The potentials have no explicit long-range electrostatics. PET-MAD's energies favour large dipoles more than r²SCAN's do, so it probably exaggerates differences between layers. The slab's free faces can set its gap. The melt's height is fixed by an assumed volume for each oxide, which the added thickness mostly repeats.", "note": "This is one small glass. Its step scatters from glass to glass by 0.6 to 1.2 V, depending on the layer, so only the mean of many is a prediction. A state's shares are as the DFT code divides it among the atoms, and another division would give other shares.", "zero_of_the_shifts": "The blank only adds HfO₂ to HfO₂, which should shift nothing, yet its vacuum step lies 0.26 ± 0.05 V from that of the stack with no layer, for an unknown cause. So the zero of these shifts is unsure by about that much, and those from the blank were mostly more negative than the measured ones. This layer's mean shift is negative from the blank and positive from the stack with no layer, so the calculation doesn't show which way it moves a threshold.", "threshold_shift_of_all_cells_V": {"mean": -0.031, "standard_error": 0.067, "cells": 126, "mean_from_the_stack_with_no_layer": 0.234}, "r2SCAN": {"vacuum_step_hafnia_less_silica_eV": -1.384, "slab_gap_eV": 3.432, "highest_filled_state_shares": {"O": 0.95, "Si": 0.0, "Hf": 0.04, "In": 0.0, "Ge": 0.0}, "lowest_empty_state_shares": {"O": 0.57, "Si": 0.03, "Hf": 0.07, "In": 0.25, "Ge": 0.09}, "threshold_shift_V": 0.108, "largest_force_left_eV_per_angstrom": 0.115, "dopants": {"Ge": {"effective_coordination_number": 4.19, "oxygen_bond_angstrom": 1.771, "share_of_its_oxygens_on_Si": 0.47, "share_of_its_oxygens_on_Hf": 0.4}, "In": {"effective_coordination_number": 5.04, "oxygen_bond_angstrom": 2.146, "share_of_its_oxygens_on_Si": 0.22, "share_of_its_oxygens_on_Hf": 0.78}}, "Si_O_Si_bridges": 42, "oxygens_on_one_Si": 12, "O_O_bonds": 0}, "structure_from_the_learned_potentials": {"cell_angstrom": [10.5, 10.5, 29.0], "elements": "O O O O O O Si O Si Si Si O O O O O Si Si Si O O O O O O Si Si Si O O O Si O O O O Si O O O O Si O O O O Si Si O O Si Si O O Si O O O O O Si Si Si Si O O O Si O O O Si O O Hf O O Hf Hf Hf O O O Hf O O O O Hf O O O Hf O O Hf O O O O Hf O Hf O O Hf O O O O O O Hf Hf Hf O Hf Hf O O O Hf Hf O Hf O O O Hf O Hf O O O O O O O O Hf Hf O O Hf In O O O O In O O O Ge O Ge O O In Ge O O O Ge O In", "tags": "0100011001001011101011011001110111101000011011110111000011000001101010102222111211211221221221212221112212222111221111111222111212112121212222111111111111111111111111", "positions_angstrom": [[2.609, 7.785, 8.19], [6.344, 4.026, 15.376], [5.663, 5.964, 8.407], [4.306, 8.141, 6.242], [8.296, 1.01, 6.079], [8.113, 0.3, 13.106], [9.5, 3.004, 14.372], [8.242, 5.737, 7.402], [5.286, 4.387, 8.341], [0.571, 6.089, 11.006], [10.488, 8.053, 6.356], [6.395, 3.799, 7.332], [3.424, 1.926, 11.194], [2.153, 3.563, 5.622], [5.096, 3.726, 9.833], [1.206, 9.9, 9.382], [3.744, 3.486, 10.75], [8.825, 5.439, 5.916], [1.234, 8.297, 8.999], [3.838, 4.085, 7.679], [5.49, 0.705, 10.465], [3.925, 4.383, 12.127], [0.274, 1.742, 5.912], [8.685, 1.916, 15.268], [4.038, 9.735, 12.122], [6.728, 1.001, 6.409], [0.624, 3.317, 6.156], [4.878, 8.341, 12.424], [7.744, 6.987, 9.664], [7.064, 6.066, 13.708], [6.477, 1.127, 8.037], [6.029, 0.017, 9.135], [2.1, 5.938, 11.468], [7.252, 9.574, 9.673], [5.139, 1.445, 12.999], [6.797, 8.0, 7.426], [0.988, 3.648, 9.297], [1.538, 8.068, 5.838], [9.853, 0.628, 8.107], [2.889, 5.972, 6.167], [6.051, 10.086, 5.985], [3.096, 5.692, 12.676], [0.701, 2.117, 9.747], [4.785, 4.361, 5.262], [3.975, 7.068, 12.871], [2.497, 3.893, 9.82], [4.46, 0.772, 11.688], [0.113, 0.626, 9.553], [9.567, 6.902, 5.618], [0.158, 4.864, 9.999], [9.562, 0.909, 12.519], [7.223, 8.219, 10.571], [9.976, 4.324, 5.586], [4.895, 9.647, 8.307], [7.15, 6.618, 8.219], [6.222, 2.207, 5.425], [6.038, 8.622, 13.58], [0.722, 7.552, 10.325], [7.487, 4.775, 5.153], [0.604, 3.731, 7.711], [3.409, 4.463, 6.145], [5.507, 8.925, 6.988], [6.265, 3.812, 5.711], [7.389, 5.222, 15.07], [9.056, 7.809, 14.478], [0.049, 7.833, 8.008], [9.741, 0.466, 10.956], [2.859, 7.511, 6.607], [10.083, 6.086, 12.269], [9.984, 9.557, 6.007], [9.413, 2.55, 12.805], [9.77, 0.587, 6.5], [8.947, 3.626, 21.833], [1.954, 8.876, 21.84], [7.197, 10.29, 22.318], [3.697, 1.23, 23.847], [0.244, 4.778, 20.172], [1.223, 0.917, 15.248], [1.898, 3.43, 19.764], [5.449, 2.377, 23.421], [9.128, 7.347, 17.936], [5.703, 4.699, 18.098], [3.702, 8.922, 23.798], [0.183, 0.661, 18.358], [5.476, 10.134, 18.187], [1.95, 6.155, 22.03], [7.2, 6.481, 23.842], [1.992, 9.988, 18.321], [7.198, 5.04, 22.317], [1.949, 3.627, 21.836], [8.982, 4.775, 18.281], [5.452, 3.624, 21.834], [3.698, 10.289, 22.322], [3.778, 7.53, 20.013], [8.948, 8.874, 21.836], [7.29, 6.062, 18.389], [0.2, 6.481, 23.845], [5.447, 0.903, 22.033], [7.199, 1.232, 23.843], [8.987, 9.826, 18.146], [0.255, 5.985, 18.384], [1.69, 4.441, 18.045], [8.948, 2.378, 23.418], [3.7, 3.672, 23.792], [3.76, 9.99, 20.222], [1.951, 7.626, 23.422], [1.949, 0.904, 22.032], [0.198, 1.232, 23.845], [3.701, 6.479, 23.843], [8.954, 1.866, 18.161], [5.019, 2.412, 17.682], [3.718, 4.824, 20.06], [0.199, 10.291, 22.321], [3.699, 5.04, 22.316], [9.013, 8.603, 19.787], [0.156, 10.027, 20.158], [5.417, 3.393, 19.694], [3.833, 6.146, 18.479], [7.168, 4.772, 20.152], [7.316, 7.479, 19.845], [6.0, 1.137, 15.412], [5.45, 7.627, 23.418], [1.949, 2.377, 23.42], [0.198, 8.922, 23.796], [5.495, 8.712, 19.714], [7.05, 2.28, 19.783], [0.571, 2.981, 14.884], [8.949, 0.901, 22.03], [2.031, 8.584, 19.751], [5.447, 8.875, 21.834], [9.213, 8.684, 16.37], [7.254, 9.968, 20.203], [5.45, 6.152, 22.028], [0.333, 2.206, 19.727], [7.196, 8.923, 23.793], [7.728, 9.79, 15.79], [7.199, 3.674, 23.794], [0.228, 7.459, 19.886], [0.196, 3.674, 23.792], [0.199, 5.042, 22.318], [8.95, 7.627, 23.421], [8.95, 6.154, 22.03], [3.106, 0.451, 14.862], [8.911, 3.324, 19.656], [1.963, 4.402, 15.893], [2.157, 5.431, 13.997], [2.066, 7.083, 18.21], [0.445, 5.969, 16.177], [5.683, 7.966, 11.059], [3.683, 0.727, 18.388], [8.168, 8.209, 11.882], [0.279, 0.48, 13.496], [8.883, 4.506, 14.651], [4.482, 1.491, 14.61], [3.579, 2.295, 19.778], [5.006, 3.808, 16.527], [3.855, 3.0, 15.282], [5.484, 7.252, 18.179], [7.231, 0.7, 18.385], [7.547, 0.664, 14.738], [3.809, 5.154, 16.58], [7.483, 6.206, 16.316], [1.501, 1.692, 17.12], [7.585, 7.728, 13.451], [0.2, 9.977, 16.213], [0.023, 6.151, 14.197]]}, "structure_after_r2SCAN": {"cell_angstrom": [10.5, 10.5, 29.0], "elements": "O O O O O O Si O Si Si Si O O O O O Si Si Si O O O O O O Si Si Si O O O Si O O O O Si O O O O Si O O O O Si Si O O Si Si O O Si O O O O O Si Si Si Si O O O Si O O O Si O O Hf O O Hf Hf Hf O O O Hf O O O O Hf O O O Hf O O Hf O O O O Hf O Hf O O Hf O O O O O O Hf Hf Hf O Hf Hf O O O Hf Hf O Hf O O O Hf O Hf O O O O O O O O Hf Hf O O Hf In O O O O In O O O Ge O Ge O O In Ge O O O Ge O In", "tags": "0100011001001011101011011001110111101000011011110111000011000001101010102222111211211221221221212221112212222111221111111222111212112121212222111111111111111111111111", "positions_angstrom": [[2.609, 7.785, 8.19], [6.74, 4.037, 15.24], [5.663, 5.964, 8.407], [4.306, 8.141, 6.242], [8.296, 1.01, 6.079], [8.321, 0.269, 13.094], [9.809, 3.016, 14.215], [8.242, 5.737, 7.402], [5.286, 4.387, 8.341], [0.74, 6.12, 11.005], [10.488, 8.053, 6.356], [6.395, 3.799, 7.332], [3.541, 1.894, 11.257], [2.153, 3.563, 5.622], [5.154, 3.681, 9.806], [1.26, 9.917, 9.31], [3.83, 3.442, 10.751], [8.825, 5.439, 5.916], [1.25, 8.31, 8.979], [3.838, 4.085, 7.679], [5.593, 0.686, 10.442], [4.064, 4.377, 12.082], [0.274, 1.742, 5.912], [8.984, 1.984, 15.173], [4.279, 9.759, 12.219], [6.728, 1.001, 6.409], [0.624, 3.317, 6.156], [5.12, 8.359, 12.468], [7.802, 6.969, 9.638], [7.408, 6.094, 13.607], [6.477, 1.127, 8.037], [6.078, -0.012, 9.108], [2.292, 6.022, 11.433], [7.345, 9.573, 9.588], [5.442, 1.548, 12.9], [6.797, 8.0, 7.426], [1.046, 3.643, 9.291], [1.538, 8.068, 5.838], [9.853, 0.628, 8.107], [2.889, 5.972, 6.167], [6.051, 10.086, 5.985], [3.308, 5.725, 12.622], [0.735, 2.116, 9.73], [4.785, 4.361, 5.262], [4.212, 7.073, 12.862], [2.56, 3.825, 9.842], [4.645, 0.782, 11.711], [0.163, 0.625, 9.508], [9.567, 6.902, 5.618], [0.3, 4.901, 10.005], [9.726, 0.888, 12.435], [7.374, 8.245, 10.522], [9.976, 4.324, 5.586], [4.895, 9.647, 8.307], [7.15, 6.618, 8.219], [6.222, 2.207, 5.425], [6.323, 8.603, 13.585], [0.798, 7.585, 10.329], [7.487, 4.775, 5.153], [0.604, 3.731, 7.711], [3.409, 4.463, 6.145], [5.507, 8.925, 6.988], [6.265, 3.812, 5.711], [7.772, 5.244, 14.948], [9.357, 7.902, 14.397], [0.049, 7.833, 8.008], [9.8, 0.413, 10.887], [2.859, 7.511, 6.607], [10.296, 6.102, 12.297], [9.984, 9.557, 6.007], [9.587, 2.532, 12.673], [9.77, 0.587, 6.5], [9.534, 3.731, 21.716], [2.541, 8.982, 21.723], [7.784, 10.395, 22.201], [4.284, 1.336, 23.73], [0.82, 4.884, 20.065], [1.538, 0.94, 15.026], [2.48, 3.546, 19.681], [6.036, 2.483, 23.304], [9.637, 7.43, 17.819], [6.221, 4.779, 17.967], [4.29, 9.027, 23.681], [0.733, 0.803, 18.24], [6.066, 10.195, 18.1], [2.537, 6.26, 21.913], [7.787, 6.586, 23.725], [2.568, 10.194, 18.182], [7.786, 5.145, 22.2], [2.537, 3.732, 21.719], [9.538, 4.867, 18.192], [6.039, 3.729, 21.717], [4.285, 10.395, 22.205], [4.315, 7.645, 19.871], [9.536, 8.98, 21.719], [7.826, 6.135, 18.279], [0.788, 6.586, 23.728], [6.035, 1.008, 21.916], [7.786, 1.337, 23.726], [9.6, 9.931, 18.042], [0.8, 6.087, 18.276], [2.267, 4.551, 17.96], [9.535, 2.483, 23.301], [4.287, 3.778, 23.675], [4.331, 10.091, 20.105], [2.538, 7.731, 23.305], [2.536, 1.01, 21.915], [0.786, 1.338, 23.728], [4.288, 6.584, 23.726], [9.499, 1.981, 18.064], [5.5, 2.512, 17.583], [4.282, 4.941, 19.942], [0.786, 10.397, 22.204], [4.286, 5.145, 22.199], [9.58, 8.7, 19.679], [0.754, 10.126, 20.041], [5.967, 3.494, 19.582], [4.347, 6.256, 18.344], [7.723, 4.867, 20.027], [7.877, 7.574, 19.732], [6.272, 1.108, 15.343], [6.037, 7.732, 23.301], [2.536, 2.483, 23.303], [0.785, 9.028, 23.679], [6.068, 8.775, 19.603], [7.59, 2.377, 19.641], [0.891, 2.99, 14.629], [9.536, 1.007, 21.913], [2.578, 8.728, 19.609], [6.034, 8.98, 21.716], [9.657, 8.767, 16.265], [7.844, 10.071, 20.087], [6.037, 6.257, 21.911], [0.923, 2.315, 19.593], [7.784, 9.028, 23.676], [8.146, 9.939, 15.882], [7.786, 3.779, 23.677], [0.786, 7.568, 19.764], [0.783, 3.779, 23.674], [0.786, 5.147, 22.201], [9.537, 7.732, 23.304], [9.537, 6.259, 21.914], [3.422, 0.534, 14.657], [9.468, 3.425, 19.547], [2.378, 4.327, 15.819], [2.424, 5.435, 13.961], [2.598, 7.234, 18.072], [0.881, 5.942, 16.139], [5.859, 8.011, 11.067], [4.315, 0.817, 18.312], [8.388, 8.264, 11.781], [0.493, 0.478, 13.348], [9.246, 4.53, 14.524], [4.809, 1.564, 14.516], [4.14, 2.391, 19.7], [5.442, 3.902, 16.432], [4.237, 3.064, 15.237], [6.03, 7.326, 18.074], [7.814, 0.769, 18.264], [7.847, 0.702, 14.722], [4.266, 5.245, 16.451], [7.947, 6.201, 16.206], [1.785, 1.852, 16.827], [7.894, 7.763, 13.371], [0.713, 9.91, 16.002], [0.339, 6.152, 14.198]]}, "run_times": ["melt and quench of 2 cells with the learned potential PET-MAD, 64 runs (166 atoms): 2,093 to 8,731 s each on 4 vCPUs (AMD EPYC, Intel Xeon).", "r²SCAN relaxation, 128 runs (166 atoms): 123 to 1,197 s each on 16 vCPUs (AMD EPYC, Intel Xeon).", "HSE06 single point, 4 runs (166 atoms): 577 to 977 s each on 16 vCPUs (AMD EPYC, Intel Xeon)."]}